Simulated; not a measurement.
{"formula": "MgTaPd2", "space_group": "P4/mmm", "property": "Bader charges", "method": {"name": "r²SCAN, with Bader's analysis of the density", "program": "our DFT code", "known_error": "In our tests on over 100 crystals, our DFT code's and VASP's mean charges of an element differed by 0.01 e in the median, and by about 0.3 e at most, in perchlorates, where our DFT code's match a calculation with all the electrons."}, "notes": ["A Bader charge is not an oxidation state: in a salt it's usually smaller, and in an alloy it also counts how the atoms share the space.", "Our own script averages the atoms' charges, and gives any maximum of the density on a bond between two like atoms of a non-metal or metalloid to those atoms.", "Electrons between the atoms, as in an electride, count as an atom's unless the density has a maximum there.", "The values leave out spin–orbit coupling."], "values": {"mean_charges_e": {"Mg": 1.56, "Ta": 1.04, "Pd": -1.3}, "mean_basin_volumes_Å3": {"Mg": 5.5, "Ta": 14.6, "Pd": 21.5}}, "structure": {"cell": {"a": 2.89, "c": 7.572}, "sites": [["Mg", "1a", 0, 0, 0], ["Ta", "1b", 0, 0, 0.5], ["Pd", "2h", 0.5, 0.5, 0.2445]], "relaxed_in": "r²SCAN", "starting_structure": "a calculated one from the Alexandria database"}, "ground_state": {"method": "r²SCAN", "program": "our DFT code", "energy_above_hull_meV_per_atom": 70, "magnetic_order": "none"}, "run_times": {"this_property": ["Our DFT code, r²SCAN single point with Bader charges (4 atoms, 3,072 k-points): 18 s on 4 vCPUs (AMD EPYC)."]}}